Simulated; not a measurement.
{"formula": "RaVS3", "space_group": "Cmc2_1", "property": "relaxed structure and formation energy", "method": {"name": "r²SCAN", "program": "dft", "known_error": "On compounds other than oxides and halides in our tests, it missed measured formation enthalpies by 0.06 eV per atom and volumes by 1.6% on average."}, "notes": ["DFT took every step of the relaxation. No distortion of lower symmetry was looked for, except any that an order of spins or orbitals brings, so the crystal may be unstable against one.", "The values with spin–orbit coupling rest on a further run, with no atom moved and the spins started along c. All the others leave it out.", "The hull is built from a list of measured and predicted phases of these elements, in the same method. Most of those were relaxed by a learned potential and then loosely by DFT, which in a few left the potential's cell as it was.", "In our tests the cohesive energies of 22 transition metals missed by 0.4 eV per atom on average, and a compound carries its elements' errors in proportion.", "A label such as S1 counts that element's sites, in the structure's order.", "The formation energy is relative to bcc Ra, bcc V and orthorhombic S₈.", "Nearly all the compounds of Ra from which the hull is built are copies of like elements' compounds, so a missing competing phase is likelier than usual.", "Radium has no stable isotope, so this crystal is radioactive.", "r²SCAN can choose the wrong magnetic order, or give one to a crystal that really has none."], "caution": "Some of these results are doubtful; see the notes after them.", "structure": {"cell": {"a": 6.924, "b": 12.075, "c": 5.818}, "sites": [["Ra", "4a", 0, 0.1658, 0], ["V", "4a", 0, 0.4606, 0.3047], ["S", "4a", 0, 0.3072, 0.4908], ["S", "8b", 0.2286, 0.4356, 1.0075]], "relaxed_in": "r²SCAN", "before_relaxation": {"source": "a guess, made by putting other elements into another crystal's structure, with its cell estimated from like compounds, by learned potentials and a fit to DFT's volumes", "space_group": "Cmc2_1", "cell": {"a": 7.062, "b": 12.154, "c": 5.762}, "sites": [["Ra", "4a", 0, 0.1636, 0], ["V", "4a", 0, 0.4705, 0.2665], ["S", "4a", 0, 0.3228, 0.492], ["S", "8b", 0.2368, 0.4234, 0.9798]]}}, "values": {"formation_energy_eV_per_atom": -1.641, "energy_above_hull_meV_per_atom": 0, "cohesive_energy_eV_per_atom": 4.64, "band_gap_eV": 0.68, "gap_is_direct": true, "least_direct_gap_eV": 0.68, "density_g_per_cm3": 5.1, "volume_Å3_per_atom": 24.32, "magnetic_order": "ferromagnetic", "kind_of_order_is_decided_in_this_method": false, "net_moment_μB_per_formula_unit": 1.0, "formation_energy_with_spin_orbit_eV_per_atom": -1.639, "band_gap_with_spin_orbit_eV": 0.68, "dimensions_of_bonding": 3, "is_polar": true, "nearest_neighbours_Å": {"V–S": 2.15, "Ra–S": 3.33}, "neighbours": {"Ra": "12 S at 3.33 to 3.71 Å [RaS₁₂ anticuboctahedron]", "V": "5 S (1 at 2.15, 2 at 2.34 and 2 at 2.36 Å) and 2 V at 3.06 Å [VS₅ square pyramid]", "S1": "1 V at 2.15 Å and 4 Ra (1 at 3.33, 1 at 3.42 and 2 at 3.48 Å)", "S2": "2 V at 2.34 and 2.36 Å (81° apart) and 4 Ra at 3.36 to 3.71 Å"}, "shortest_distances_of_other_pairs_Å": {"Ra–V": 3.95}, "lowest_mixture_of_other_formulas": [{"formula": "Ra3V2S8", "space_group": "R-3m", "share_of_atoms": 0.65, "formation_energy_eV_per_atom": -1.68, "structure_is_by_analogy": true}, {"formula": "V3S4", "space_group": "C2/m", "share_of_atoms": 0.175, "formation_energy_eV_per_atom": -1.304, "structure_is_from": "the Materials Project"}, {"formula": "Ra2VS4", "space_group": "P2_1/m", "share_of_atoms": 0.175, "formation_energy_eV_per_atom": -1.834, "structure_is_by_analogy": true}], "energy_above_that_mixture_meV_per_atom": 0}, "notes_on_the_results": {"notes": ["Another state ties with parallel spins, which are shown by convention.", "Through its 12 S, Ra shares faces with 8 Ra and 3 V, edges with 3 V, and corners with 6 Ra and 5 V. Through its 5 S, V shares faces with 3 Ra, edges with 3 Ra and 2 V, and corners with 5 Ra.", "Another structure of this formula, one built by analogy with a form of BaVS₃, in space group C222_1, lies 22 meV per atom above the crystal.", "The magnetic order is undecided, since the lowest states are too close to rank with confidence.", "The gap depends on the order: in r²SCAN and on the same k-points, another state, with opposed spins and no net moment, has a gap that is 0.05 eV wider.", "The band gap is direct, at a point near k = (0.23, 0, 0). Both edges of the gap belong to the majority spin. Here k is in the reciprocal axes of the conventional cell.", "Without a U, the gap in r²SCAN of a compound with moments on an open d shell can be several times too narrow."]}, "run_times": {"relaxation_and_ground_state": ["r²SCAN single point, 12 runs: from 16 s (10 atoms, 48 k-points, light settings) to 2.8 min (10 atoms, 192 k-points, spin-polarised) on 4 vCPUs (Intel Xeon), summing to 13 min.", "r²SCAN single point, 5 runs (spin-polarised): from 20 s (20 atoms, 30 k-points, light settings) to 86 s (20 atoms, 126 k-points) on 16 vCPUs (Intel Xeon), summing to 3.6 min.", "r²SCAN relaxation (10 atoms, 80 k-points, spin-polarised, 12 steps): 2.5 min on 16 vCPUs (Intel Xeon).", "r²SCAN single point with band energies, 3 runs (10 atoms, 252 k-points, spin-polarised): from 20 s (bands at 22 k-points) to 86 s (bands at 115 k-points) on 16 vCPUs, summing to 2.4 min.", "r²SCAN single point with band energies (10 atoms, 48 k-points, bands at 20 k-points, spin-polarised): 82 s on 4 vCPUs (Intel Xeon).", "r²SCAN+SOC single point with band energies (10 atoms, 48 k-points, bands at 20 k-points): 72 s on 16 vCPUs (Intel Xeon).", "Together these used 3.5 vCPU-hours."]}}